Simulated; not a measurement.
{"formula": "OsCl2F3", "space_group": "P-1", "property": "electric field gradients and quadrupole couplings", "method": {"name": "r²SCAN+rVV10", "program": "dft", "known_error": "These runs use the DFT code's usual PAW data, as the ground state did."}, "notes": ["The gradients are for atoms at rest. Vzz is the tensor's principal value of largest size. A coupling is the size of eQVzz/h, for the isotope's tabulated quadrupole moment Q (Stone, IAEA, INDC(NDS)-0833, 2021). A site's number counts its element's sites in the structure's order.", "Spin–orbit coupling is left out, which can move the gradients at and beside Os. In our tests it moved some heavy elements' by next to nothing, and Bi's in Bi₂Se₃ by over half.", "We haven't compared a gradient at Os with measurement, so the known error doesn't cover it.", "The gradients are those of the magnetic state, whose order, uneven filling of the orbitals or slight distortion can give a site a gradient or an asymmetry that the structure's symmetry forbids. Where it makes a site's atoms differ, the largest is given. An NQR line leaves out the hyperfine field of that order, which would split it.", "The gradient at Os depends on how its open d shell is filled, which spin–orbit coupling, left out here, can change. In our tests on four salts of Fe with nearly degenerate d orbitals, the splittings were mostly 1.6 to 3 times too large.", "The remaining notes are on the crystal's structure and ground state.", "Without a U, the gap in r²SCAN+rVV10 of a compound with moments on an open d shell can be several times too narrow.", "With spin–orbit coupling a gap in r²SCAN+rVV10 is usually too narrow, so it needn't be nearer the real one than the gap without.", "The magnetic orders were compared without spin–orbit coupling, which is strong on Os, and can change which is lowest.", "r²SCAN+rVV10 can choose the wrong magnetic order, or give one to a crystal that really has none."], "caution": "Some of these results are doubtful; see the notes after them.", "structure": {"cell": {"a": 5.795, "b": 6.294, "c": 6.804, "alpha": 71.62, "beta": 74.6, "gamma": 84.64}, "sites": [["Os", "2i", 0.122, 0.2007, 0.2834], ["Cl", "2i", 0.2896, 0.5157, 0.2366], ["Cl", "2i", 0.4646, 0.0063, 0.2506], ["F", "2i", 0.0629, 0.1021, 0.6063], ["F", "2i", 0.1235, 0.2459, 0.001], ["F", "2i", 0.1885, 0.6729, 0.6724]], "relaxed_in": "r²SCAN+rVV10", "starting_structure": "a calculated one from the Alexandria database"}, "values": {"sites": {"Os": {"Vzz_1e21_V_per_m2": -31.2, "asymmetry": 0.36, "Vzz_axis": "towards a neighbouring F", "isotope": "189Os", "quadrupole_coupling_size_MHz": 649, "highest_NQR_line_MHz": 331}, "Cl1": {"Vzz_1e21_V_per_m2": 21.8, "asymmetry": 0.29, "isotope": "35Cl", "quadrupole_coupling_size_MHz": 43.0, "highest_NQR_line_MHz": 21.8}, "Cl2": {"Vzz_1e21_V_per_m2": 15.0, "asymmetry": 0.03, "isotope": "35Cl", "quadrupole_coupling_size_MHz": 29.7, "highest_NQR_line_MHz": 14.8}, "F1": {"Vzz_1e21_V_per_m2": -12.5, "asymmetry": 0.91}, "F2": {"Vzz_1e21_V_per_m2": 16.6, "asymmetry": 0.21}, "F3": {"Vzz_1e21_V_per_m2": 13.5, "asymmetry": 0.02}}}, "ground_state": {"method": "r²SCAN+rVV10", "program": "dft", "energy_above_hull_meV_per_atom": 25, "magnetic_order": "antiferromagnetic"}, "notes_on_the_results": {"notes": ["By Löwdin's projections in the DFT code, Os's d orbitals hold 5.74 electrons, and dxy + dx²−y² − (dxz + dyz)/2 − dz² is −0.10, with z along the axis of Vzz. These counts move charge from anions to cations, so they compare only between sites with like neighbours, and to about 0.03 electron. A positive imbalance makes Vzz more positive, but uneven p orbitals, which aren't counted, often outweigh it.", "Where the asymmetry is near 1, Vzz's sign and axis say little."]}, "run_times": {"this_property": ["r²SCAN+rVV10 single point with electric field gradients (12 atoms, 180 k-points, spin-polarised): 4.6 min on 4 vCPUs (Intel Xeon).", "r²SCAN+rVV10 single point (12 atoms, 180 k-points, spin-polarised): 45 s on 16 vCPUs (Intel Xeon).", "Together these used 30 vCPU-minutes."]}}